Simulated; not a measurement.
{"material": "amorphous Hf₂Y₂O₇ on InGaAs₂", "family": "amorphous insulators on silicon, germanium and other cubic channels", "design": {"channel": "InGaAs2", "host": "Hf", "guest": "Y", "share": 0.5, "nitrogen": 0}, "what": "one periodic stack of amorphous Hf₂Y₂O₇ and InGaAs₂(001), with two interfaces", "formula": "Ga24Hf24In24Y24As40O96", "method": "A stack is periodic, with two abrupt interfaces on InGaAs₂(001), and has no native oxide, interlayer, hydrogen or fixed charge. Both of the channel's faces end in Ga and In. The insulator has just enough extra anions to take the electrons of the faces' cut bonds. The channel is an unstrained, ordered cell of eight atoms, and not a random alloy. The insulator was melted and quenched between the faces by the learned potential PET-MAD, with every mass set to 25 u, under restraints that keep the channel whole, its back bonds free of anions, the anions apart and the film unpolarised. Then r²SCAN relaxed it for up to about eight steps at one k-point, with the channel's inner planes held, and lined up the two sides by the potentials at their atoms. The insulator's edges are medians over 6 cells of the glass alone, which PET-MAD quenched and r²SCAN relaxed. They are from PBE0 with 1/ε∞ of exact exchange, in one snapshot of PET-MAD's zero-point and 300 K vibrations. The channel's edges are HSE06's at r²SCAN's lattice, with the valence edge raised as spin–orbit coupling raises r²SCAN's. The code is our DFT code, but for the channel's lattice and spin–orbit shift and the glass's ε∞, which are VASP's.", "check_against_measurements": {"summary": "This method failed its check, against internal photoemission from one group on 12 channels and photoemission from seven groups on silicon. Between channels, a change in the insulator's conduction edge over the channel's valence edge was 0.68 eV off (root mean square), where 0.5 was allowed and predicting no change gives 0.70. A change of insulator was 0.69 eV off for electrons, against 0.64, and 0.87 for holes, against 0.92. Without silica, both were about twice as far off as predicting no change. Against internal photoemission, the conduction edges of insulators other than silica lay 0.5 eV too low on silicon, on average, and 0.5 eV too high on germanium. Barriers for holes were 0.7 eV too high on average, and Al₂O₃'s and HfO₂'s on silicon 0.9 to 2.3 eV too high. Nine of the alloy channels weren't compared, SiGe among them. The channel's gap, which the barrier for electrons subtracts, is unchecked, as are the density, the permittivity and the bonds.", "properties": {}}, "caveats": ["The potential feels no long-range field, and it sets where the ions near the interface end up, and so the interface's dipole. Melting eight pairs again in r²SCAN moved their mean barriers by up to 0.7 eV, and the standard errors leave that out.", "A stack has a gap if r²SCAN gives it over 0.3 eV at its one k-point. The others are averaged in, and the mean is unsound if they are the majority.", "By our own rule, a cell is partly crystallised if its cations' strongest Bragg peak is over half a perfect crystal's. Glassy ones have 0.15 to 0.4 of it, and some lie between.", "The hybrid's gaps of these glasses can miss those of real films by about 2 eV either way. Silica's is 9.9 eV against a measured 8.9 (Afanas'ev and Stesmans, 2000)."], "against_photoemission": "This very pair wasn't compared. In the check's HfO₂ on InGaAs₂, the insulator's conduction edge over the channel's valence edge is within 0.1 eV of one group's measured value, and the barrier for holes is 0.55 eV above what follows from that group's gap of the insulator. This design may miss by another amount.", "this_stack": {"electron_barrier_ev": 3.11, "hole_barrier_ev": 2.554, "r2scan_gap_at_one_k_point_ev": 1.422}, "mean_of_all_stacks": {"electron_barrier_ev": 2.88, "hole_barrier_ev": 2.784, "percent_with_a_gap": 100.0}, "partly_crystallised": false, "strongest_bragg_peak_of_the_cations": 0.403, "mean_atom_of_the_channel_faces": {"bonds_to_insulator_anions": 2.125, "bonds_to_insulator_cations": 0.125, "bonds_along_the_face": 0.0, "share_with_under_four_bonds": 0.062}, "largest_force_left_ev_angstrom": 0.238, "quench_ps": 13.8, "structure_from_learned_potential": {"lattice_angstrom": [[11.782, 0.0, 0.0], [0.0, 11.782, 0.0], [0.0, 0.0, 31.49]], "sites_fractional": [["Ga", 0.0037, 0.033, 0.4616], ["In", 0.2572, 0.2288, 0.4768], ["Ga", 0.0079, 0.5293, 0.4702], ["In", 0.2394, 0.7225, 0.4667], ["Ga", 0.5518, 0.0044, 0.4861], ["In", 0.735, 0.2637, 0.4816], ["Ga", 0.5228, 0.5135, 0.4638], ["In", 0.7318, 0.7349, 0.4642], ["As", 0.1223, 0.3768, 0.4305], ["As", 0.4011, 0.1153, 0.43], ["As", 0.1185, 0.8797, 0.4237], ["As", 0.3901, 0.6262, 0.4185], ["As", 0.6195, 0.3702, 0.4213], ["As", 0.8717, 0.1465, 0.4218], ["As", 0.6181, 0.8846, 0.4238], ["As", 0.8841, 0.6265, 0.4184], ["Ga", 0.0029, 0.2559, 0.3767], ["In", 0.2578, 0.0043, 0.3773], ["Ga", 0.0029, 0.755, 0.3746], ["In", 0.2483, 0.4961, 0.3756], ["Ga", 0.4973, 0.2462, 0.3765], ["In", 0.7552, 0.0053, 0.3748], ["Ga", 0.5005, 0.7565, 0.3742], ["In", 0.7504, 0.4978, 0.3733], ["As", 0.1151, 0.125, 0.3274], ["As", 0.385, 0.375, 0.3274], ["As", 0.1151, 0.625, 0.3274], ["As", 0.385, 0.875, 0.3274], ["As", 0.6151, 0.125, 0.3274], ["As", 0.885, 0.375, 0.3274], ["As", 0.6151, 0.625, 0.3274], ["As", 0.885, 0.875, 0.3274], ["Ga", 0.0, 0.0, 0.2806], ["In", 0.25, 0.25, 0.2806], ["Ga", 0.0, 0.5, 0.2806], ["In", 0.25, 0.75, 0.2806], ["Ga", 0.5, 0.0, 0.2806], ["In", 0.75, 0.25, 0.2806], ["Ga", 0.5, 0.5, 0.2806], ["In", 0.75, 0.75, 0.2806], ["As", 0.1151, 0.375, 0.2338], ["As", 0.385, 0.125, 0.2338], ["As", 0.1151, 0.875, 0.2338], ["As", 0.385, 0.625, 0.2338], ["As", 0.6151, 0.375, 0.2338], ["As", 0.885, 0.125, 0.2338], ["As", 0.6151, 0.875, 0.2338], ["As", 0.885, 0.625, 0.2338], ["Ga", 0.0, 0.25, 0.1871], ["In", 0.25, 0.0, 0.1871], ["Ga", 0.0, 0.75, 0.1871], ["In", 0.25, 0.5, 0.1871], ["Ga", 0.5, 0.25, 0.1871], ["In", 0.75, 0.0, 0.1871], ["Ga", 0.5, 0.75, 0.1871], ["In", 0.75, 0.5, 0.1871], ["As", 0.1151, 0.125, 0.1403], ["As", 0.385, 0.375, 0.1403], ["As", 0.1151, 0.625, 0.1403], ["As", 0.385, 0.875, 0.1403], ["As", 0.6151, 0.125, 0.1403], ["As", 0.885, 0.375, 0.1403], ["As", 0.6151, 0.625, 0.1403], ["As", 0.885, 0.875, 0.1403], ["Ga", 0.0034, 0.9983, 0.0932], ["In", 0.2463, 0.2526, 0.0941], ["Ga", 0.0025, 0.5026, 0.0954], ["In", 0.2488, 0.7453, 0.0918], ["Ga", 0.5011, 0.9998, 0.0945], ["In", 0.7534, 0.2476, 0.0933], ["Ga", 0.5031, 0.5037, 0.094], ["In", 0.7417, 0.7541, 0.0923], ["As", 0.1191, 0.3875, 0.0464], ["As", 0.3816, 0.1216, 0.0505], ["As", 0.1056, 0.8685, 0.0444], ["As", 0.3962, 0.6313, 0.0451], ["As", 0.6191, 0.3756, 0.0482], ["As", 0.8899, 0.123, 0.044], ["As", 0.6125, 0.8848, 0.0431], ["As", 0.883, 0.6256, 0.0489], ["Ga", 0.99, 0.2635, 0.001], ["In", 0.2538, 0.9897, 0.0049], ["Ga", 0.964, 0.763, 0.9982], ["In", 0.3184, 0.4573, 0.0041], ["Ga", 0.5132, 0.231, 0.0066], ["In", 0.762, 0.9955, 0.9958], ["Ga", 0.4741, 0.792, 0.9941], ["In", 0.7671, 0.4861, 0.0028], ["Hf", 0.0051, 0.8462, 0.8171], ["O", 0.524, 0.5056, 0.5949], ["O", 0.4372, 0.4826, 0.5113], ["O", 0.9163, 0.9922, 0.8353], ["O", 0.9653, 0.1028, 0.5915], ["O", 0.8035, 0.2588, 0.8477], ["O", 0.9511, 0.682, 0.8522], ["O", 0.1033, 0.1334, 0.4929], ["Hf", 0.2727, 0.5087, 0.8873], ["O", 0.8882, 0.3689, 0.9712], ["O", 0.1872, 0.6312, 0.6677], ["Y", 0.0567, 0.5148, 0.815], ["O", 0.969, 0.638, 0.6978], ["Hf", 0.0729, 0.6968, 0.8976], ["O", 0.602, 0.418, 0.9354], ["O", 0.9976, 0.3387, 0.8087], ["O", 0.7706, 0.0358, 0.9307], ["Hf", 0.1314, 0.6749, 0.7314], ["Hf", 0.8134, 0.5789, 0.718], ["Hf", 0.0838, 0.0459, 0.55], ["Y", 0.3001, 0.4477, 0.757], ["O", 0.2246, 0.0595, 0.9459], ["O", 0.4471, 0.1069, 0.6958], ["O", 0.6791, 0.3927, 0.5243], ["Hf", 0.4705, 0.3208, 0.9086], ["Y", 0.5156, 0.6981, 0.7426], ["O", 0.0899, 0.8323, 0.7116], ["O", 0.4695, 0.2348, 0.605], ["O", 0.9067, 0.1992, 0.6727], ["O", 0.0752, 0.0279, 0.6661], ["O", 0.3511, 0.2583, 0.5325], ["Y", 0.5696, 0.3625, 0.7269], ["Y", 0.4764, 0.6393, 0.5456], ["Hf", 0.073, 0.9953, 0.7285], ["Y", 0.7907, 0.1023, 0.5639], ["Y", 0.524, 0.5114, 0.8237], ["O", 0.4437, 0.5127, 0.8927], ["O", 0.0929, 0.2771, 0.9567], ["O", 0.8858, 0.4248, 0.7002], ["Y", 0.3187, 0.9774, 0.6692], ["O", 0.0309, 0.6654, 0.9578], ["O", 0.6786, 0.0214, 0.7054], ["O", 0.1442, 0.2116, 0.5789], ["Hf", 0.8359, 0.383, 0.7988], ["Y", 0.5733, 0.8712, 0.5914], ["O", 0.5112, 0.9049, 0.529], ["Hf", 0.6248, 0.5864, 0.6374], ["Y", 0.2558, 0.0869, 0.7984], ["Hf", 0.8061, 0.137, 0.7167], ["O", 0.2342, 0.5161, 0.9514], ["O", 0.1072, 0.8846, 0.5721], ["O", 0.6837, 0.0038, 0.6078], ["O", 0.6172, 0.6183, 0.4945], ["Hf", 0.7885, 0.6584, 0.8247], ["O", 0.874, 0.7872, 0.7828], ["Hf", 0.0637, 0.185, 0.6403], ["Y", 0.9979, 0.325, 0.5505], ["O", 0.9727, 0.3534, 0.6197], ["Hf", 0.3617, 0.9862, 0.9089], ["O", 0.8198, 0.7229, 0.5197], ["O", 0.3012, 0.6783, 0.7423], ["O", 0.4671, 0.7091, 0.8115], ["O", 0.725, 0.7078, 0.687], ["O", 0.4443, 0.1476, 0.9181], ["O", 0.2877, 0.3336, 0.8973], ["O", 0.2382, 0.0572, 0.726], ["Hf", 0.6046, 0.584, 0.9213], ["Y", 0.7787, 0.373, 0.9065], ["O", 0.2594, 0.036, 0.5467], ["O", 0.0633, 0.1152, 0.7773], ["O", 0.3193, 0.7312, 0.5244], ["O", 0.6509, 0.1128, 0.5086], ["O", 0.6475, 0.6954, 0.5877], ["Y", 0.8504, 0.9033, 0.8956], ["O", 0.8858, 0.5416, 0.7777], ["Hf", 0.9563, 0.1614, 0.8218], ["O", 0.6945, 0.642, 0.7693], ["O", 0.3948, 0.3531, 0.7025], ["O", 0.4215, 0.8354, 0.696], ["Y", 0.9914, 0.7671, 0.5337], ["O", 0.0924, 0.6486, 0.4922], ["Hf", 0.291, 0.2231, 0.7039], ["O", 0.2327, 0.6822, 0.8798], ["O", 0.7341, 0.805, 0.8565], ["O", 0.2608, 0.5028, 0.823], ["Y", 0.5162, 0.3551, 0.5539], ["Y", 0.5484, 0.879, 0.8376], ["Hf", 0.6333, 0.2253, 0.8267], ["O", 0.1474, 0.9146, 0.7928], ["O", 0.0835, 0.5121, 0.8885], ["O", 0.1414, 0.2991, 0.684], ["O", 0.6889, 0.2509, 0.6883], ["O", 0.9365, 0.4803, 0.5199], ["O", 0.5426, 0.7018, 0.9564], ["O", 0.0393, 0.8569, 0.8835], ["Y", 0.7679, 0.5536, 0.5457], ["Y", 0.0573, 0.4705, 0.9553], ["O", 0.8307, 0.4817, 0.852], ["Y", 0.7644, 0.8538, 0.7313], ["O", 0.0485, 0.1827, 0.8737], ["O", 0.2547, 0.1478, 0.6438], ["O", 0.6041, 0.8754, 0.7648], ["O", 0.2725, 0.0945, 0.8675], ["Hf", 0.3496, 0.7087, 0.6617], ["O", 0.9818, 0.6916, 0.5937], ["O", 0.8691, 0.2316, 0.5235], ["O", 0.4877, 0.6168, 0.6767], ["O", 0.4155, 0.3283, 0.9756], ["O", 0.1079, 0.6976, 0.7956], ["O", 0.4239, 0.7432, 0.6043], ["O", 0.7647, 0.5563, 0.9418], ["O", 0.5308, 0.9391, 0.9085], ["O", 0.6626, 0.385, 0.7908], ["O", 0.3668, 0.8869, 0.9693], ["O", 0.7264, 0.2382, 0.6056], ["Hf", 0.6119, 0.0859, 0.9156], ["O", 0.6487, 0.6003, 0.861], ["O", 0.5784, 0.1796, 0.7674], ["O", 0.2443, 0.8347, 0.6361], ["O", 0.2781, 0.2586, 0.7665], ["O", 0.4964, 0.3255, 0.8434], ["O", 0.6356, 0.248, 0.8956], ["O", 0.8707, 0.8572, 0.9687], ["O", 0.9577, 0.9678, 0.5141], ["Hf", 0.3262, 0.1581, 0.5842], ["O", 0.7636, 0.4919, 0.6136], ["Y", 0.052, 0.4658, 0.6755], ["O", 0.4209, 0.0023, 0.6091], ["O", 0.4761, 0.5076, 0.7592], ["Hf", 0.8003, 0.3475, 0.6476], ["Hf", 0.1844, 0.1953, 0.9083], ["Y", 0.5886, 0.1348, 0.6413], ["O", 0.6805, 0.4797, 0.6893], ["Y", 0.2882, 0.7595, 0.8157], ["O", 0.6149, 0.136, 0.9801], ["O", 0.8974, 0.9928, 0.7292], ["O", 0.3598, 0.8793, 0.8612], ["O", 0.8282, 0.2117, 0.7721], ["Hf", 0.5299, 0.0306, 0.7446], ["O", 0.419, 0.9932, 0.7892], ["Y", 0.0645, 0.7876, 0.6391], ["O", 0.124, 0.5025, 0.7433], ["O", 0.6247, 0.0638, 0.8474], ["Y", 0.3032, 0.868, 0.5686]]}, "structure_after_r2scan": {"lattice_angstrom": [[11.782, 0.0, 0.0], [0.0, 11.782, 0.0], [0.0, 0.0, 31.49]], "sites_fractional": [["Ga", 0.9959, 0.0254, 0.4591], ["In", 0.2495, 0.2196, 0.4733], ["Ga", 0.0008, 0.5216, 0.4687], ["In", 0.2289, 0.7162, 0.4648], ["Ga", 0.5587, 0.969, 0.4922], ["In", 0.7225, 0.2449, 0.4803], ["Ga", 0.5153, 0.5071, 0.4612], ["In", 0.7317, 0.7218, 0.4628], ["As", 0.1173, 0.3714, 0.4292], ["As", 0.398, 0.1104, 0.4276], ["As", 0.1138, 0.8759, 0.422], ["As", 0.3847, 0.6246, 0.4171], ["As", 0.6124, 0.361, 0.4204], ["As", 0.867, 0.1436, 0.4204], ["As", 0.6146, 0.8745, 0.4248], ["As", 0.8827, 0.6205, 0.4158], ["Ga", 0.0002, 0.2529, 0.3761], ["In", 0.2552, 0.003, 0.3769], ["Ga", 0.0006, 0.7523, 0.3736], ["In", 0.245, 0.4922, 0.3754], ["Ga", 0.4903, 0.2413, 0.3754], ["In", 0.7501, 0.0008, 0.3753], ["Ga", 0.4972, 0.7524, 0.3738], ["In", 0.7446, 0.491, 0.3735], ["As", 0.1151, 0.125, 0.3274], ["As", 0.385, 0.375, 0.3274], ["As", 0.1151, 0.625, 0.3274], ["As", 0.385, 0.875, 0.3274], ["As", 0.6151, 0.125, 0.3274], ["As", 0.885, 0.375, 0.3274], ["As", 0.6151, 0.625, 0.3274], ["As", 0.885, 0.875, 0.3274], ["Ga", 0.0, 0.0, 0.2806], ["In", 0.25, 0.25, 0.2806], ["Ga", 0.0, 0.5, 0.2806], ["In", 0.25, 0.75, 0.2806], ["Ga", 0.5, 0.0, 0.2806], ["In", 0.75, 0.25, 0.2806], ["Ga", 0.5, 0.5, 0.2806], ["In", 0.75, 0.75, 0.2806], ["As", 0.1151, 0.375, 0.2338], ["As", 0.385, 0.125, 0.2338], ["As", 0.1151, 0.875, 0.2338], ["As", 0.385, 0.625, 0.2338], ["As", 0.6151, 0.375, 0.2338], ["As", 0.885, 0.125, 0.2338], ["As", 0.6151, 0.875, 0.2338], ["As", 0.885, 0.625, 0.2338], ["Ga", 0.0, 0.25, 0.1871], ["In", 0.25, 0.0, 0.1871], ["Ga", 0.0, 0.75, 0.1871], ["In", 0.25, 0.5, 0.1871], ["Ga", 0.5, 0.25, 0.1871], ["In", 0.75, 0.0, 0.1871], ["Ga", 0.5, 0.75, 0.1871], ["In", 0.75, 0.5, 0.1871], ["As", 0.1151, 0.125, 0.1403], ["As", 0.385, 0.375, 0.1403], ["As", 0.1151, 0.625, 0.1403], ["As", 0.385, 0.875, 0.1403], ["As", 0.6151, 0.125, 0.1403], ["As", 0.885, 0.375, 0.1403], ["As", 0.6151, 0.625, 0.1403], ["As", 0.885, 0.875, 0.1403], ["Ga", 0.0032, 0.9983, 0.0926], ["In", 0.2467, 0.2514, 0.0939], ["Ga", 0.0034, 0.5023, 0.0941], ["In", 0.2477, 0.746, 0.0917], ["Ga", 0.5014, 0.9994, 0.0936], ["In", 0.7518, 0.2494, 0.0927], ["Ga", 0.5028, 0.5037, 0.0935], ["In", 0.7419, 0.7542, 0.0919], ["As", 0.1207, 0.3859, 0.0451], ["As", 0.3807, 0.1207, 0.0494], ["As", 0.105, 0.8676, 0.0435], ["As", 0.3924, 0.6291, 0.045], ["As", 0.6176, 0.3768, 0.0463], ["As", 0.8903, 0.1243, 0.0437], ["As", 0.6118, 0.8827, 0.0418], ["As", 0.8848, 0.6278, 0.0476], ["Ga", 0.9904, 0.2629, 0.9995], ["In", 0.2538, 0.9877, 0.0034], ["Ga", 0.9673, 0.761, 0.9953], ["In", 0.317, 0.4554, 0.0015], ["Ga", 0.5102, 0.2312, 0.005], ["In", 0.7634, 0.9957, 0.9955], ["Ga", 0.4692, 0.787, 0.9943], ["In", 0.7685, 0.4892, 0.0013], ["Hf", 0.9996, 0.8373, 0.8136], ["O", 0.5096, 0.4945, 0.5909], ["O", 0.4266, 0.482, 0.5079], ["O", 0.9186, 0.9912, 0.8302], ["O", 0.9609, 0.0919, 0.5881], ["O", 0.7981, 0.2531, 0.8478], ["O", 0.9565, 0.6617, 0.847], ["O", 0.0925, 0.1306, 0.49], ["Hf", 0.2741, 0.506, 0.8827], ["O", 0.8875, 0.3679, 0.9703], ["O", 0.1841, 0.6132, 0.6657], ["Y", 0.0604, 0.5135, 0.8105], ["O", 0.9646, 0.6322, 0.6992], ["Hf", 0.0745, 0.6872, 0.8937], ["O", 0.5953, 0.4144, 0.9313], ["O", 0.986, 0.3428, 0.8123], ["O", 0.7718, 0.0439, 0.9308], ["Hf", 0.1261, 0.675, 0.7261], ["Hf", 0.8099, 0.5764, 0.7191], ["Hf", 0.0806, 0.0377, 0.5462], ["Y", 0.2989, 0.4367, 0.7561], ["O", 0.2223, 0.0501, 0.943], ["O", 0.4424, 0.1039, 0.694], ["O", 0.6648, 0.3756, 0.5216], ["Hf", 0.4657, 0.3153, 0.9059], ["Y", 0.5265, 0.6917, 0.7377], ["O", 0.0737, 0.8324, 0.7101], ["O", 0.4637, 0.2229, 0.6008], ["O", 0.9037, 0.1929, 0.6714], ["O", 0.0594, 0.0165, 0.6623], ["O", 0.3396, 0.2491, 0.5295], ["Y", 0.564, 0.361, 0.7244], ["Y", 0.4706, 0.6423, 0.5422], ["Hf", 0.0643, 0.9968, 0.7276], ["Y", 0.7833, 0.0844, 0.5638], ["Y", 0.5451, 0.5139, 0.8198], ["O", 0.4448, 0.5109, 0.8871], ["O", 0.0917, 0.2711, 0.9541], ["O", 0.8787, 0.4273, 0.6932], ["Y", 0.3203, 0.9686, 0.6703], ["O", 0.0319, 0.6623, 0.9546], ["O", 0.6706, 0.0228, 0.7052], ["O", 0.1398, 0.1988, 0.5757], ["Hf", 0.8232, 0.3806, 0.8008], ["Y", 0.5577, 0.8547, 0.6042], ["O", 0.5152, 0.8711, 0.5348], ["Hf", 0.6082, 0.5639, 0.6338], ["Y", 0.2445, 0.0894, 0.795], ["Hf", 0.7982, 0.14, 0.7157], ["O", 0.237, 0.5118, 0.9476], ["O", 0.1042, 0.8801, 0.5703], ["O", 0.6716, 0.9925, 0.6082], ["O", 0.6153, 0.6061, 0.4918], ["Hf", 0.7862, 0.6583, 0.8269], ["O", 0.8667, 0.7737, 0.7805], ["Hf", 0.0592, 0.176, 0.6371], ["Y", 0.9921, 0.3065, 0.5448], ["O", 0.9679, 0.3399, 0.6143], ["Hf", 0.3631, 0.9784, 0.9071], ["O", 0.8165, 0.7032, 0.5187], ["O", 0.299, 0.7071, 0.7302], ["O", 0.4606, 0.7082, 0.8039], ["O", 0.7155, 0.7127, 0.6974], ["O", 0.4401, 0.1388, 0.916], ["O", 0.2865, 0.3275, 0.8941], ["O", 0.2233, 0.061, 0.7209], ["Hf", 0.5965, 0.584, 0.9194], ["Y", 0.7668, 0.3647, 0.9084], ["O", 0.2562, 0.0253, 0.5415], ["O", 0.0592, 0.126, 0.7741], ["O", 0.3123, 0.7294, 0.5209], ["O", 0.6485, 0.0884, 0.5088], ["O", 0.6353, 0.6854, 0.5915], ["Y", 0.8664, 0.9203, 0.8956], ["O", 0.8799, 0.5322, 0.778], ["Hf", 0.9529, 0.1614, 0.8201], ["O", 0.6803, 0.6219, 0.7769], ["O", 0.3909, 0.3508, 0.6982], ["O", 0.4504, 0.8355, 0.6835], ["Y", 0.9841, 0.7578, 0.5345], ["O", 0.0844, 0.6399, 0.4915], ["Hf", 0.2881, 0.2194, 0.6987], ["O", 0.231, 0.6762, 0.8735], ["O", 0.7642, 0.8116, 0.8574], ["O", 0.2483, 0.4823, 0.8202], ["Y", 0.4977, 0.3481, 0.5493], ["Y", 0.5617, 0.8464, 0.8433], ["Hf", 0.6262, 0.2149, 0.8266], ["O", 0.1318, 0.9215, 0.7876], ["O", 0.0825, 0.5061, 0.8862], ["O", 0.1379, 0.2948, 0.6784], ["O", 0.685, 0.2521, 0.6858], ["O", 0.9262, 0.464, 0.5165], ["O", 0.5362, 0.6898, 0.9586], ["O", 0.0382, 0.8466, 0.8779], ["Y", 0.7571, 0.5328, 0.5418], ["Y", 0.0601, 0.4652, 0.9524], ["O", 0.7709, 0.4823, 0.8512], ["Y", 0.7615, 0.8627, 0.7333], ["O", 0.0501, 0.1721, 0.871], ["O", 0.2474, 0.1354, 0.6407], ["O", 0.6036, 0.8754, 0.7685], ["O", 0.272, 0.0856, 0.8641], ["Hf", 0.3399, 0.6982, 0.6616], ["O", 0.9681, 0.7073, 0.5972], ["O", 0.8571, 0.2152, 0.5217], ["O", 0.4781, 0.6055, 0.6741], ["O", 0.4125, 0.3251, 0.9728], ["O", 0.1139, 0.7018, 0.7902], ["O", 0.4052, 0.7258, 0.6016], ["O", 0.7577, 0.5514, 0.9393], ["O", 0.533, 0.9271, 0.911], ["O", 0.6558, 0.3695, 0.786], ["O", 0.3632, 0.8808, 0.9682], ["O", 0.725, 0.2219, 0.6043], ["Hf", 0.6084, 0.0779, 0.9158], ["O", 0.6254, 0.6515, 0.8622], ["O", 0.5627, 0.1643, 0.7693], ["O", 0.2364, 0.8294, 0.6382], ["O", 0.2785, 0.2528, 0.7619], ["O", 0.4962, 0.3224, 0.8411], ["O", 0.629, 0.2389, 0.8946], ["O", 0.8788, 0.8631, 0.9671], ["O", 0.9551, 0.9551, 0.5109], ["Hf", 0.3203, 0.1446, 0.5814], ["O", 0.7484, 0.4731, 0.6097], ["Y", 0.0512, 0.4638, 0.6732], ["O", 0.4084, 0.9921, 0.6069], ["O", 0.4707, 0.5037, 0.7584], ["Hf", 0.8037, 0.3353, 0.643], ["Hf", 0.1857, 0.1877, 0.9059], ["Y", 0.5844, 0.1309, 0.6404], ["O", 0.6699, 0.4877, 0.6911], ["Y", 0.2954, 0.7872, 0.8044], ["O", 0.6102, 0.1341, 0.9792], ["O", 0.8907, 0.9985, 0.7292], ["O", 0.3721, 0.8752, 0.8581], ["O", 0.8244, 0.2139, 0.7707], ["Hf", 0.52, 0.0185, 0.7447], ["O", 0.3815, 0.9654, 0.7747], ["Y", 0.0507, 0.8196, 0.6376], ["O", 0.126, 0.5011, 0.7407], ["O", 0.6173, 0.0526, 0.8477], ["Y", 0.2964, 0.8583, 0.5684]]}, "definitions": "The barrier for holes is the channel's valence edge less the insulator's, and that for electrons is the insulator's conduction edge less the channel's. By our own rule, the glass's valence edge passes over one filled level for every 20 anions, which in oxides usually puts it 0.2 to 0.7 eV under the highest, and with nitrogen can put it further. Its conduction edge passes over up to as many empty levels that are spread over fewer than ten atoms.", "run_times": ["r²SCAN and HSE06 on the channel's crystal in our DFT code (8 atoms): 279 s on 16 vCPUs (AMD EPYC).", "melt, quench and vibrations of the glass with PET-MAD, 6 runs (99 atoms): 831 to 927 s each on 4 vCPUs (Intel Xeon).", "r²SCAN relaxation of the glass in our DFT code, 6 runs (99 atoms): 112 to 301 s each on 16 vCPUs (AMD EPYC, Intel Xeon).", "levels of the glass in our DFT code, once with HSE06 and twice with dielectric-dependent PBE0, 6 runs (99 atoms): 342 to 863 s each on 16 vCPUs (AMD EPYC, Intel Xeon).", "melt and quench of the insulator on the channel with PET-MAD, 10 runs (232 atoms): 540 to 1,072 s each on 16 vCPUs (AMD EPYC, Intel Xeon).", "r²SCAN relaxation of the stack in our DFT code, 10 runs (232 atoms): 358 to 1,232 s each on 16 vCPUs (AMD EPYC, Intel Xeon)."]}